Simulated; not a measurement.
{"material": "amorphous Ga₆₅In₃₅ oxide", "family": "amorphous oxide semiconductors", "design": {"base": "Ga", "second": "In", "second_percent": 35, "third": null, "third_percent": 0, "fourth": null, "fourth_percent": 0}, "nominal_atomic_percent": {"Ga": 26.0, "In": 14.0, "O": 60.0}, "method": "One cell of this glass, which learned potentials quenched from the melt and DFT then relaxed. One cell's values scatter about the glass's. Springs kept the hot anions from pairing. So fast a quench leaves more disorder than a real glass has, and the composition may really crystallise or unmix. VASP then calculated the cells in r²SCAN+rVV10 at one k-point, without spin. A cell counts as relaxed if no force is over 0.15 eV/Å. A learned potential proposes how the ions follow a strain or a field, and directions in which it slides are pinned. That can leave one cell's modulus a fifth too high. The moduli are Voigt's averages, an upper bound. Neighbours are counted within 1.32 times the cation's usual distance to its three nearest anions, and their means are over the cations. The mean bond length averages each kind of bond's median. The formation energy is from the elements' crystals and molecules, whose runs had their own cutoff and k-meshes, with no correction. The electrons' responses are plain r²SCAN's. ε∞ is from our DFT code, by perturbation theory on a 3×3×3 mesh, with the cells as VASP had relaxed them. The ions' part of κ is VASP's, with Born charges from a finite field at one k-point. The spectrum is VASP's, of independent electrons on a 3×3×3 mesh, with the empty bands raised by HSE06's shift. Tauc's line is fitted where α is 30,000 to 200,000 per cm, and no gap is given where it ends well below the cells' lowest transitions. The index is at 633 nm, from our DFT code's ε∞, with that spectrum's dispersion.", "check_against_measurements": {"summary": "Against measurements on dense films and bulk glasses of oxides and oxynitrides, this method's mean error, and its root-mean-square error in a change, were: density 1% low and 5% (45 cases); Young's modulus 18% low and 21% (29 cases); index 1% high and 3% (34 cases); dielectric constant κ 3% low and 37% (76 cases); Tauc gap 13% low and 23% (31 cases, and 1 with no value). Over amorphous materials of all sorts, they were 1% high and 2% for 50 bond lengths, and 1% high and 13% for 53 coordination numbers. No formation energy or thermal conductivity was compared. Those cases had ε∞ from VASP's finite field at one k-point, so the index and κ with our DFT code's ε∞ haven't been compared with measurements.", "properties": {"density": {"bar": "met", "least_change_taken_as_resolved": "12%"}, "Young's modulus": {"bar": "missed, with an error in a change of 21% (23% among films), against a bar of 11% and 64% for predicting no change", "least_change_taken_as_resolved": "26%"}, "refractive index": {"bar": "missed, with an error in a change of 4.1% among films, against a bar of 3.5% and 19% for predicting no change", "least_change_taken_as_resolved": "7%"}, "dielectric constant κ": {"bar": "missed, with an error in a change of 37% (45% among films), against a bar of 15% and 90% for predicting no change", "least_change_taken_as_resolved": "57%"}, "mean bond length": {"bar": "missed, with an error in a change of 2.7% among films, against a bar of 2% and 22% for predicting no change", "least_change_taken_as_resolved": "4%"}, "mean coordination number": {"bar": "missed, with an error in a change of 13% (15% among films), against a bar of 10% and 69% for predicting no change", "least_change_taken_as_resolved": "17%"}}}, "atoms_in_the_cell": {"Ga": 26, "In": 14, "O": 60}, "density_g_per_cm3": 5.997, "youngs_modulus_gpa": 110.111, "mean_coordination": 5.075, "mean_bond_length_angstrom": 2.007, "formation_energy_ev_per_atom": -1.925, "static_dielectric_constant": 16.688, "refractive_index": 2.041, "bulk_modulus_gpa": 99.855, "shear_modulus_gpa": 41.828, "electronic_dielectric_constant": 4.0, "hse06_gap_between_levels_at_gamma_ev": 2.861, "failures": [], "structure_from_the_learned_potential": {"cubic_cell_side_angstrom": 10.704, "positions_angstrom": {"Ga": [[7.375, 1.099, 9.73], [10.588, 7.808, 1.929], [8.211, 9.446, 8.342], [4.536, 7.211, 0.999], [6.741, 10.405, 5.214], [2.254, 5.258, 2.077], [1.658, 7.246, 6.699], [7.914, 8.612, 0.582], [8.657, 4.162, 3.097], [6.486, 4.138, 8.145], [3.684, 9.806, 6.448], [9.36, 0.877, 4.981], [0.994, 4.873, 8.645], [5.033, 9.923, 2.132], [3.442, 2.395, 3.157], [9.62, 3.874, 0.034], [0.487, 2.287, 2.278], [5.14, 1.485, 7.264], [0.561, 10.001, 7.461], [6.366, 7.588, 6.529], [8.901, 5.549, 6.369], [6.724, 3.586, 0.611], [0.359, 5.41, 4.19], [1.132, 2.597, 5.485], [3.02, 0.733, 0.795], [5.178, 4.752, 2.959]], "In": [[9.701, 8.51, 5.263], [4.864, 9.516, 9.223], [9.235, 2.533, 7.782], [3.846, 3.99, 10.562], [7.033, 7.143, 3.14], [3.493, 4.271, 5.986], [10.271, 7.182, 9.349], [6.706, 3.129, 5.136], [2.198, 1.873, 8.479], [3.992, 6.477, 8.319], [3.752, 7.543, 4.223], [7.976, 0.769, 2.384], [1.443, 10.38, 3.64], [10.524, 0.081, 10.696]], "O": [[6.784, 5.0, 3.913], [5.805, 4.36, 9.858], [7.083, 1.765, 0.677], [3.763, 0.739, 2.511], [6.408, 2.014, 8.457], [7.108, 9.336, 6.857], [5.912, 5.973, 7.496], [7.647, 1.307, 5.821], [0.117, 5.231, 10.32], [5.059, 0.322, 5.832], [3.532, 5.612, 3.449], [3.181, 5.822, 0.615], [10.067, 5.638, 7.768], [3.092, 2.102, 10.296], [8.962, 0.573, 8.796], [8.359, 3.428, 9.443], [5.79, 7.843, 4.71], [0.444, 6.979, 5.4], [2.995, 9.409, 4.741], [3.839, 0.351, 8.063], [4.319, 10.263, 0.358], [8.327, 7.972, 9.603], [7.756, 2.597, 3.427], [0.52, 3.113, 8.353], [4.594, 7.596, 9.927], [0.892, 6.338, 2.629], [6.253, 10.689, 3.32], [5.084, 3.479, 1.595], [3.861, 8.393, 2.294], [2.644, 2.287, 6.499], [1.63, 6.696, 8.461], [8.748, 10.24, 0.893], [0.124, 10.477, 5.706], [10.009, 1.04, 3.216], [8.136, 7.14, 5.909], [6.812, 10.04, 9.556], [5.238, 3.349, 6.778], [4.552, 3.333, 4.27], [9.288, 5.194, 4.582], [10.098, 2.36, 5.885], [2.072, 9.009, 7.158], [0.128, 8.859, 3.385], [1.003, 0.224, 8.963], [8.259, 4.427, 1.267], [1.744, 1.771, 3.921], [8.421, 9.924, 4.466], [7.862, 4.03, 6.811], [0.181, 8.471, 0.236], [2.316, 3.386, 1.976], [4.682, 8.435, 7.331], [6.324, 8.615, 1.49], [10.361, 2.254, 0.577], [5.765, 6.115, 1.807], [1.332, 0.425, 1.488], [3.011, 4.486, 8.54], [9.923, 8.757, 7.664], [8.732, 7.458, 1.945], [3.277, 6.409, 6.164], [10.526, 3.906, 2.896], [1.51, 4.379, 5.212]]}}, "structure_relaxed_by_dft": {"cubic_cell_side_angstrom": 10.664, "positions_angstrom": {"Ga": [[7.344, 1.035, 9.749], [10.534, 7.816, 1.904], [8.189, 9.38, 8.308], [4.549, 7.186, 0.993], [6.71, 10.365, 5.2], [2.206, 5.267, 2.014], [1.677, 7.212, 6.686], [7.839, 8.57, 0.545], [8.656, 4.136, 3.103], [6.519, 4.132, 8.18], [3.665, 9.791, 6.412], [9.318, 0.908, 4.951], [0.986, 4.833, 8.605], [4.998, 9.873, 2.141], [3.492, 2.415, 3.057], [9.563, 3.888, 0.023], [0.51, 2.283, 2.233], [5.147, 1.473, 7.259], [0.572, 9.988, 7.43], [6.322, 7.555, 6.506], [8.868, 5.54, 6.337], [6.666, 3.587, 0.65], [0.384, 5.413, 4.175], [1.12, 2.586, 5.416], [2.997, 0.67, 0.752], [5.138, 4.75, 2.997]], "In": [[9.684, 8.495, 5.239], [4.848, 9.461, 9.16], [9.162, 2.502, 7.737], [3.781, 3.947, 10.559], [7.032, 7.094, 3.152], [3.471, 4.22, 6.009], [10.271, 7.161, 9.31], [6.66, 3.122, 5.138], [2.185, 1.882, 8.437], [3.987, 6.416, 8.316], [3.709, 7.507, 4.213], [7.957, 0.751, 2.389], [1.453, 10.372, 3.61], [10.464, 0.089, 10.638]], "O": [[6.738, 4.992, 3.959], [5.729, 4.33, 9.861], [7.061, 1.771, 0.707], [3.734, 0.708, 2.486], [6.416, 1.971, 8.467], [7.055, 9.317, 6.846], [5.92, 5.945, 7.506], [7.619, 1.308, 5.851], [0.141, 5.221, 10.3], [5.035, 0.344, 5.794], [3.472, 5.59, 3.413], [3.173, 5.825, 0.569], [10.059, 5.637, 7.723], [3.123, 2.05, 10.232], [8.94, 0.556, 8.782], [8.291, 3.511, 9.368], [5.753, 7.823, 4.683], [0.468, 6.975, 5.373], [2.979, 9.388, 4.708], [3.825, 0.345, 8.032], [4.311, 10.173, 0.337], [8.312, 7.886, 9.55], [7.748, 2.576, 3.454], [0.469, 3.071, 8.346], [4.677, 7.536, 9.876], [0.87, 6.351, 2.596], [6.221, 10.657, 3.314], [5.021, 3.423, 1.659], [3.809, 8.346, 2.284], [2.613, 2.235, 6.451], [1.662, 6.668, 8.457], [8.69, 10.2, 0.872], [0.145, 10.491, 5.678], [9.983, 1.046, 3.184], [8.102, 7.141, 5.883], [6.799, 9.933, 9.57], [5.224, 3.337, 6.813], [4.526, 3.318, 4.29], [9.252, 5.24, 4.531], [10.039, 2.41, 5.831], [2.071, 8.979, 7.134], [0.124, 8.858, 3.369], [1.024, 0.221, 8.946], [8.217, 4.418, 1.286], [1.76, 1.808, 3.844], [8.395, 9.902, 4.448], [7.838, 4.022, 6.768], [0.204, 8.478, 0.208], [2.311, 3.389, 1.87], [4.65, 8.387, 7.283], [6.277, 8.552, 1.512], [10.281, 2.252, 0.554], [5.762, 6.054, 1.804], [1.306, 0.419, 1.458], [2.967, 4.404, 8.49], [9.896, 8.728, 7.612], [8.693, 7.429, 1.917], [3.291, 6.36, 6.149], [10.525, 3.902, 2.889], [1.501, 4.383, 5.235]]}}, "run_times": ["r²SCAN response to a field in our DFT code, 4 runs (100 atoms): 26 to 39 s each on one H100."]}